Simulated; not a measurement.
{"formula": "HfTeSe4", "space_group": "C2/m", "property": "effective masses", "method": {"name": "r²SCAN+rVV10 without spin–orbit coupling or phonons, as the bare bands' conductivity masses, averaged over each edge's carriers at 300 K", "program": "The DFT code and BoltzTraP2 26.3.1", "known_error": "In our tests against HSE06 with spin–orbit coupling, r²SCAN's mean masses were 8% off for the electrons of 12 semiconductors and 13% off for the holes of nine, which were mostly too light."}, "notes": ["The layers lie in the bc plane.", "A carrier's mass is the harmonic mean over directions.", "The distance to the next band is the least at one k-point, among the states within 0.1 eV of the edge.", "Spin–orbit coupling on its heavy atoms can change the masses markedly.", "Coordinates of k are in the reciprocal axes of the conventional cell.", "The remaining notes are on the crystal's structure and ground state.", "Without spin–orbit coupling, a narrow gap in r²SCAN+rVV10 of a compound of Sb, Te, Hg or Tl can be too wide as well as too narrow.", "With spin–orbit coupling a gap in r²SCAN+rVV10 is usually too narrow, so it needn't be nearer the real one than the gap without."], "values": {"electron_mass_mₑ": 0.2, "electron_masses_by_direction_mₑ": {"along b": 0.14, "at 12° from the normal to the ab plane": 0.16, "at 12° from a": 0.77}, "electron_mass_within_layers_mₑ": 0.15, "electron_density_of_states_mass_mₑ": 0.24, "effective_density_of_conduction_states_at_300_K_per_cm3": 3e+18, "conduction_bottom_at": "zone-boundary point k = (0, 0, 0.5)", "distance_to_the_next_conduction_band_eV": 0.31, "hole_mass_mₑ": 0.23, "hole_masses_by_direction_mₑ": {"at 5° from c": 0.12, "along b": 0.34, "at 5° from the normal to the bc plane": 0.63}, "hole_mass_within_layers_mₑ": 0.18, "hole_density_of_states_mass_mₑ": 0.27, "effective_density_of_valence_states_at_300_K_per_cm3": 3.5e+18, "valence_top_at": "zone-boundary point k = (0, 0, 0.5)", "distance_to_the_next_valence_band_eV": 0.82}, "structure": {"cell": {"a": 14.006, "b": 3.832, "c": 6.795, "beta": 118.46}, "sites": [["Hf", "2a", 0, 0, 0], ["Te", "2d", 0, 0.5, 0.5], ["Se", "4i", 0.1301, 0, 0.8101], ["Se", "4i", 0.375, 0, 0.7173]], "relaxed_in": "r²SCAN+rVV10", "starting_structure": "a calculated one from the Alexandria database"}, "ground_state": {"method": "r²SCAN+rVV10", "program": "dft", "energy_above_hull_meV_per_atom": 31, "magnetic_order": "none"}, "run_times": {"this_property": ["r²SCAN+rVV10 single point with band energies (6 atoms, 135 k-points, bands at 95 k-points): 15 s on 4 vCPUs (AMD EPYC).", "r²SCAN+rVV10 single point with band energies, 4 runs (6 atoms, 135 k-points): from 8 s (bands at 320 k-points) to 13 s (bands at 270 k-points) on 16 vCPUs, summing to 43 s.", "BoltzTraP2, band interpolation and Boltzmann transport (6 atoms, 3 bands, 595 irreducible k-points): 7 s on 4 vCPUs (AMD EPYC).", "Together these used 13 vCPU-minutes."]}}